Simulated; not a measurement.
{"formula": "Cu2Te2Se5", "space_group": "C2/m", "property": "lattice thermal conductivity", "of": {"temperature_K": 300}, "method": {"name": "harmonic phonons by finite displacements in r²SCAN+rVV10", "program": "Our DFT code for the forces and phonopy 4.13 for the interpolation, with our own scripts for the force constants and sums", "known_error": "In our tests of r²SCAN, 11 of 136 crystals with a measured structure had an imaginary mode, and in 7 crystals whose lowest mode was at 20i to 73i cm⁻¹, VASP's lay within 9 cm⁻¹ of it."}, "notes": ["The electrons are smeared by 0.15 eV, which weakens any anomaly that comes from the Fermi surface.", "In a metal an imaginary mode can depend on the functional: in our test on a compound without moments, one of about 70i cm⁻¹ in r²SCAN was a real 75 in PBEsol.", "The k-points can move a metal's low modes far: in our tests a denser mesh raised one by half in one metal, and made a large imaginary one real in another.", "Wavevectors q are in the reciprocal axes of the conventional cell.", "The values leave out spin–orbit coupling.", "The remaining notes are on the crystal's structure and ground state.", "r²SCAN+rVV10 puts Cu's and Ag's filled d levels too high, so such a compound's gap is typically 0.6 to 1.1 eV too narrow, and can close."], "caution": "Some of these results are doubtful; see the notes after them.", "structure": {"cell": {"a": 17.774, "b": 4.037, "c": 6.422, "beta": 99.38}, "sites": [["Cu", "4i", 0.1286, 0, 0.8849], ["Te", "4i", 0.4232, 0, 0.6913], ["Se", "2a", 0, 0, 0], ["Se", "4i", 0.1525, 0, 0.5424], ["Se", "4i", 0.324, 0, 0.9368]], "relaxed_in": "r²SCAN+rVV10", "starting_structure": "a calculated one from the Alexandria database"}, "values": {"conductivity_W_per_m_K": null}, "ground_state": {"method": "r²SCAN+rVV10", "program": "our DFT code", "energy_above_hull_meV_per_atom": 99, "magnetic_order": "none"}, "notes_on_the_results": {"notes": ["No conductivity was calculated, since the Boltzmann equation needs every phonon to be real.", "The imaginary modes weren't calculated again with more k-points, although too few can make one where the bands are steep.", "There are imaginary modes at 4 of the 6 wavevectors that were calculated. The lowest calculated mode is 52i cm⁻¹ at q = (1, 0, 1/2). It has 81% of its kinetic energy on Te and 14% on Se, and moves the atoms mostly along b. Te moves furthest. So the crystal, as calculated, would distort at 0 K, unless zero-point motion prevents it. Heat can make such a structure stable, which harmonic phonons can't show."]}, "run_times": {"this_property": ["Our DFT code, r²SCAN+rVV10 single point, 86 runs: from 13 s (9 atoms, 288 k-points) to 1.7 min (18 atoms, 144 k-points) on 16 vCPUs, summing to 68 min.", "phonopy, phonon spectrum and thermal properties from given force constants (9 atoms): 2 s on 4 vCPUs (AMD EPYC).", "phonopy, phonon density of states from given force constants (9 atoms): 2 s on 4 vCPUs (AMD EPYC).", "Together these used 18 vCPU-hours."]}}